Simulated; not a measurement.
{"formula": "CuTi3Sn2(PO4)6", "space_group": "P1", "property": "magnetic ground state among collinear orders", "method": {"name": "r²SCAN+U (U = 3 eV on Cu and 1.4 eV on Ti)", "program": "dft", "known_error": "It can choose the wrong order, or give one to a crystal that really has none, and on three antiferromagnets of divalent Cu in our tests, r²SCAN with a U made the strongest coupling 1.3 to 1.9 times the measured one. Its competing phases and elements may have used any of our builds. Put on one zero, their energies agreed within 0.13 meV per atom in nine of ten, but about one magnetic run in fifty ended in another state."}, "notes": ["The moments are spins alone, and a site's is that within a sphere whose radius is about 0.4 of its atom's shortest bond.", "A label such as O5 counts that element's sites, in the structure's order.", "The values with spin–orbit coupling rest on a further run, with no atom moved and the spins started along c. All the others leave it out.", "In our tests on ten oxides and oxychlorides of divalent Cu, the gap in r²SCAN with a U missed measured ones by 0.4 eV on average, and was from 1.0 too narrow to 0.4 too wide.", "With a U, an order of the d orbitals can distort a crystal far more than it really does."], "caution": "Some of these results are doubtful; see the notes after them.", "values": {"magnetic_order": "ferromagnetic", "kind_of_order_is_decided_in_this_method": false, "net_moment_μB_per_formula_unit": 1.0, "magnetisation_T": 0.025, "site_moments_μB": {"Cu": 0.78, "O5": 0.05, "O21": 0.03}, "with_spin_orbit": {"sizes_of_spin_moments_μB": {"Cu": 0.78}, "net_spin_moment_μB_per_formula_unit": 1.0}, "without_it_on_the_same_k_points": {"sizes_of_spin_moments_μB": {"Cu": 0.78}, "net_spin_moment_μB_per_formula_unit": 1.0}}, "structure": {"cell": {"a": 8.285, "b": 8.362, "c": 9.075, "alpha": 62.86, "beta": 63.93, "gamma": 60.35}, "sites": [["Cu", "1a", 0, 0, 0], ["Ti", "1a", 0.3234, 0.3017, 0.0754], ["Ti", "1a", 0.5316, 0.5096, 0.4563], ["Ti", "1a", 0.8351, 0.8094, 0.5497], ["Sn", "1a", 0.1453, 0.1265, 0.6], ["Sn", "1a", 0.708, 0.6644, 0.9674], ["P", "1a", 0.1435, 0.4104, 0.7645], ["P", "1a", 0.2131, 0.905, 0.2625], ["P", "1a", 0.4363, 0.685, 0.7637], ["P", "1a", 0.6395, 0.2029, 0.2625], ["P", "1a", 0.7064, 0.1154, 0.7745], ["P", "1a", 0.9276, 0.6151, 0.2586], ["O", "1a", 0.047, 0.8838, 0.4348], ["O", "1a", 0.1322, 0.4662, 0.2142], ["O", "1a", 0.1558, 0.4138, 0.9253], ["O", "1a", 0.157, 0.2115, 0.7852], ["O", "1a", 0.1867, 0.872, 0.1253], ["O", "1a", 0.2137, 0.1064, 0.2112], ["O", "1a", 0.2369, 0.8493, 0.7831], ["O", "1a", 0.2911, 0.4734, 0.6021], ["O", "1a", 0.4033, 0.7537, 0.3046], ["O", "1a", 0.4376, 0.5051, 0.9195], ["O", "1a", 0.4921, 0.19, 0.2134], ["O", "1a", 0.4986, 0.6486, 0.5935], ["O", "1a", 0.5273, 0.1332, 0.9269], ["O", "1a", 0.5442, 0.3838, 0.318], ["O", "1a", 0.5892, 0.7533, 0.7483], ["O", "1a", 0.6713, 0.2672, 0.6057], ["O", "1a", 0.6723, 0.0254, 0.4282], ["O", "1a", 0.7797, 0.9147, 0.7508], ["O", "1a", 0.7813, 0.5222, 0.3161], ["O", "1a", 0.8225, 0.2057, 0.1195], ["O", "1a", 0.8725, 0.1241, 0.8056], ["O", "1a", 0.8852, 0.7961, 0.1095], ["O", "1a", 0.9086, 0.6545, 0.4199], ["O", "1a", 0.9402, 0.5635, 0.7427]], "relaxed_in": "r²SCAN+U (U = 3 eV on Cu and 1.4 eV on Ti)", "starting_structure": "a calculated one from the Materials Project"}, "ground_state": {"method": "r²SCAN+U", "program": "dft", "energy_above_hull_meV_per_atom": 39}, "notes_on_the_results": {"notes": ["The crystal's relaxation began in space group R3 with 36 atoms in the primitive cell, and didn't keep that symmetry.", "The lowest calculated mixture of competing phases rests on the fitted energy of Cu, with which that metal's compounds are usually off by 0.1 eV for each of its atoms, and seldom by over 0.3. Alloys and other metal-rich compounds of Cu are left out in r²SCAN+U, and one of them might lower the mixture.", "The magnetic order is undecided, since the lowest states are too close to rank with confidence. One of them has opposed spins and no net moment, and the values are for another. The spins lie 8.3 Å or more apart and hardly couple, so they would be paramagnetic at all but the lowest temperatures.", "This is the lowest state found from nine collinear starts. With the full k-points, and relaxed only where that promised a gain, the best other state, in which the share of Cu–Cu pairs that are opposed is none at 8.28 Å, all at 8.36 Å and none at 9.08 Å, lies within 0.1 meV per Cu of it. The gap depends on the order: in r²SCAN+U and on the same k-points, another state, with opposed spins and no net moment, has a gap that is 0.05 eV wider.", "The electrons with a U may settle in several states, and this is the lowest that a search found in this cell. The orbitals with a U have less symmetry than the starting structure, and the atoms were free to follow. A run that starts from free atoms' orbitals, with high parallel spins, ends instead in a metal. Before DFT's relaxation, which may have begun from a structure that a learned potential had relaxed, that lies 15 meV per atom above the lowest state that a search of the orbitals finds."]}}